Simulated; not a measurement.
{"formula": "Ag3NbSe2S2", "space_group": "Cmm2", "property": "dielectric response", "method": {"name": "r²SCAN perturbation theory for the field, and r²SCAN+rVV10 finite displacements for the vibrations, at 0 K", "program": "dft", "known_error": "In our tests against measurements, in r²SCAN, electronic permittivities over 5, in transition metals' compounds, were typically 16% too high (12 crystals), and static ones under 20 in those compounds were 13% off (10, mostly measured at room temperature)."}, "notes": ["The indices and the reflectance, at normal incidence, hold well below the gap and above the vibrations, and the polarisability is by Clausius and Mossotti's relation. A single permittivity is a mean over directions, and the single index and the reflectance follow from the mean electronic permittivity. The principal indices are listed lowest first, and the birefringence is their spread.", "Tensors have x along a and y in the plane of a and b, and a Born tensor is that of the atom at its site's listed position, with a row for each direction of the field. An element's sites are numbered in the structure's order.", "The listed frequencies are harmonic, at Γ and transverse, with each degenerate set given once. Stability away from Γ wasn't calculated.", "The static permittivity is for a cell that keeps its shape, so it leaves out any part from a piezoelectric strain.", "The remaining notes are on the crystal's structure and ground state.", "r²SCAN+rVV10 puts Cu's and Ag's filled d levels too high, so such a compound's gap is typically 0.6 to 1.1 eV too narrow, and can close."], "structure": {"cell": {"a": 8.347, "b": 8.773, "c": 6.051}, "sites": [["Ag", "2a", 0, 0, 0], ["Ag", "4c", 0.25, 0.25, 0.4981], ["Nb", "2a", 0, 0, 0.4995], ["Se", "4d", 0.2452, 0, 0.7348], ["S", "4e", 0, 0.2163, 0.2748]], "relaxed_in": "r²SCAN+rVV10", "starting_structure": "a calculated one from the Open Quantum Materials Database"}, "values": {"static_permittivity": 5.57, "electronic_permittivity": 5.19, "ionic_permittivity": 0.37, "refractive_index": 2.28, "principal_refractive_indices": [2.268, 2.272, 2.296], "birefringence": 0.027, "reflectance_below_the_gap": 0.152, "electronic_polarisability_Å3_per_formula_unit": 30.8, "static_permittivity_tensor": [[5.5, 0, 0], [0, 5.7, 0], [0, 0, 5.51]], "electronic_permittivity_tensor": [[5.16, 0, 0], [0, 5.27, 0], [0, 0, 5.15]], "born_charges_e": [{"site": "Ag1", "mean": 0.41, "tensor": [[0.51, 0, 0], [0, 0.43, 0], [0, 0, 0.3]]}, {"site": "Ag2", "mean": 0.41, "tensor": [[0.31, -0.06, 0], [-0.12, 0.47, 0], [0, 0, 0.46]]}, {"site": "Nb", "mean": 1.97, "tensor": [[1.84, 0, 0], [0, 2.11, 0], [0, 0, 1.97]]}, {"site": "Se", "mean": -0.76, "tensor": [[-1.19, 0, -0.6], [0, -0.38, 0], [-0.63, 0, -0.71]]}, {"site": "S", "mean": -0.85, "tensor": [[-0.29, 0, 0], [0, -1.37, 0.74], [0, 0.7, -0.89]]}], "infrared_active_frequencies_cm-1": [37, 39, 102, 103, 103, 122, 125, 134, 165, 173, 176, 242, 249, 250, 277, 290, 385, 386], "permittivity_that_each_adds": [0.0, 0.0, 0.0, 0.0, 0.0, 0.03, 0.03, 0.03, 0.0, 0.0, 0.0, 0.0, 0.01, 0.0, 0.02, 0.07, 0.1, 0.06], "other_optical_frequencies_cm-1": [38, 162, 258], "highest_polar_longitudinal_frequency_cm-1": 396}, "ground_state": {"method": "r²SCAN+rVV10", "program": "dft", "energy_above_hull_meV_per_atom": 60, "magnetic_order": "none"}, "notes_on_the_results": {"notes": ["Of the 0.37 that the ions add to the mean permittivity, 0.10 comes from the vibration at 385 cm⁻¹ (kinetic energy 65% S and 33% Nb), 0.07 from that at 290 cm⁻¹ (54% Nb, 24% Se and 20% S) and 0.06 from that at 386 cm⁻¹ (79% S and 20% Nb). The polar vibrations' mean frequency, weighted by what each adds and taken over inverse squares, is 207 cm⁻¹. That leaves out those under 122 cm⁻¹, which together add only 0.01.", "The lowest optical vibration's kinetic energy is 77% Ag and 20% Se, and the highest one's 79% S and 20% Nb."]}, "run_times": {"this_property": ["r²SCAN+rVV10 finite-difference Γ-point phonons with their ground state (8 atoms, 105 k-points): 76 s on 16 vCPUs (AMD EPYC).", "r²SCAN DFPT permittivity and Born charges with their ground state (8 atoms, 105 k-points, further k-points of its own for the field's response): 22 s on 16 vCPUs (AMD EPYC).", "Together these used 26 vCPU-minutes."]}}